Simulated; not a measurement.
{"formula": "Ge", "space_group": "Fd-3m", "property": "point defect", "of": {"defect": "Co on Ge's site"}, "method": {"name": "HSE06 supercell at one k-point, with the atoms relaxed from where r²SCAN left them after a search in PBEsol, and corrected for its size, with r²SCAN's changes of energy in a larger supercell of 128 atoms", "program": "VASP 6.6.1, with our DFT code for the band gap and the permittivities, our DFT code for the step to the valence-band top, and pydefect 0.10.1 for the correction", "known_error": "Twelve levels of V to Ni in five semiconductors, none an oxide or halide, lay 0.2 eV too near the valence band on average and up to 0.75; those tests had no larger supercell and no relaxation in the hybrid. This method failed a later check on impurities in Ge, which was that check's only host with a gap under 1 eV. It missed 9 of 19 measured levels, and we allowed at most a fifth. With each missed one put at a band edge, it was off by 31% of the gap on average, and a guess of mid-gap by 24%. That leaves out 11 more, which it hadn't settled or hadn't been run for. This method failed a later check on 3d metals on a host atom's site, though it would have passed without the cases in Ge. It missed 10 of 29 measured levels, and we allowed at most a fifth. With each missed one put at a band edge, it was off by 22% of the gap on average, and a guess of mid-gap by 22%. That leaves out 16 more, which it hadn't settled or hadn't been run for. Of the 14 in hosts other than Ge it missed 1, and was off by 9%, against that guess's 22%. Any check of this hybrid's levels against measurement, here or in the notes, used r²SCAN's step from the supercell's highest filled level to the valence-band top. None was repeated with the hybrid's own step, which is used here. That step is calculated in our DFT code, and is taken to be the same in VASP."}, "notes": ["Where Co has a partly filled d or f shell, its levels are less sure, since its starting structures and spins come from semilocal functionals, and a hybrid too can misplace such a shell.", "Only the nearest neighbours are listed, so longer bonds may be left out."], "caution": "Some of these results are doubtful; see the notes after them.", "values": {"host_band_gap_eV": 0.77, "stable_charges": [0, -1], "further_charges_may_be_stable": true, "transition_levels": [{"charges": "0/-1", "above_valence_band_eV": 0.08, "below_conduction_band_eV": 0.68}]}, "measured": ["Measured on Ge (Fd-3m): defect level above the valence band 0.25 eV (for Co, acceptor, first level).", "Measured on Ge (Fd-3m): defect level above the valence band 0.43 eV (for Co, acceptor, upper of two levels).", "Measured on Ge (Fd-3m): defect level above the valence band 0.25 eV (for Co, deep acceptor).", "Measured on Ge (Fd-3m): defect level below the conduction band 0.31 eV (for Co, acceptor).", "Measured on Ge (Fd-3m): defect level below the conduction band 0.3 eV (for Co, acceptor)."], "structure": {"origin_choice": 2, "cell": {"a": 5.673}, "sites": [["Ge", "8a", 0.125, 0.125, 0.125]], "relaxed_in": "r²SCAN", "starting_structure": "a measured one from the Crystallography Open Database"}, "ground_state": {"method": "r²SCAN", "program": "our DFT code", "energy_above_hull_meV_per_atom": 0, "magnetic_order": "none"}, "notes_on_the_results": {"notes": ["Charges from +1 to −3 were calculated, in a supercell of 54 atoms whose images lie 12.0 Å apart. There, at one mean-value k-point, away from Γ, VASP relaxed 27 defect structures with PBEsol, and then, with r²SCAN, the best at each charge that the defect held. A relaxation stops, often at its first step in the second functional, once it is predicted to gain under 4 meV more in the first or 8 meV in the second, and that gain is counted. One that runs out of steps may have up to 50 meV left. The size correction (after Kumagai and Oba) uses a static permittivity of 17.5. Across a direct gap of only 0.37 eV that permittivity may be too large, and so the correction too small.", "VASP then relaxed the perfect cell and five of the defect's structures in HSE06, on the same lattice. The perfect cell's atoms hardly moved. The valence-band top is the perfect cell's highest level, moved by HSE06's own step from its k-point to the true top, and the gap of 0.8 eV is HSE06's by our DFT code. The step from the perfect cell's highest filled level to the valence-band top is 0.30 eV, by two HSE06 runs in our DFT code on r²SCAN's structures: the perfect supercell at its one k-point, and the crystal's own cell on a k-mesh. Having only one k-point shifts that level, usually downwards through the exact exchange, and counting the step from it cancels that error.", "With r²SCAN, VASP also relaxed the states that are stable or nearly so in a larger supercell, of 128 atoms whose images lie 16.0 Å apart, and corrected them likewise. That changed their energies by +0.04 eV at 0, +0.12 eV at −1 and +0.18 eV at −2. HSE06 wasn't run in that cell, and its energies at those charges are given the same changes.", "As the Fermi level rises through the gap, the defect's charge goes from 0 to −1. (0/−1) lies 0.08 eV above the valence-band top and 0.68 eV below the conduction-band bottom. No positive state was found to be stable in the gap.", "Counting from the valence-band top, the study from r²SCAN's energies, in the same gap, has (0/−1) at 0.16 eV.", "At a charge of −1, with two unpaired electrons and 85% of the atoms' spin on one Co, it has 4 Ge at 2.36 Å, where Ge had 4 Ge at 2.46 Å. At a charge of 0, with one unpaired electron and 72% of the atoms' spin on one Co, it has 4 Ge at 2.38 to 2.41 Å, where Ge had 4 Ge at 2.46 Å.", "The defect's own relaxation in HSE06 gained 0.05 eV at +1, 0.15 eV at 0, 0.10 eV at −1, 0.12 eV at −2 and 0.01 eV at −3.", "The functionals r²SCAN and HSE06 agree that this defect can turn negative (an acceptor level), and that it is stable at a charge of 0 and −1. A level counts here however deep it is, and needn't dope the crystal. Further charges may be stable in each. The one level that can be compared is (0/−1): r²SCAN and HSE06 put it 21% and 10% of the way up their gaps, and differ by 11% of the gap. These results aren't independent: the hybrid starts from r²SCAN's structures and spins and tries no other charge, and r²SCAN takes HSE06's band edges. The defect wasn't calculated in DD-RSH-CAM.", "At least one of VASP's SCFs in the hybrid diverged. Our script discards such an SCF and tries again, with gentler mixing or else by direct minimisation (ALGO = All), which the inputs here may not show. A retry can fail too, or end in an electronic state that isn't the lowest.", "The remaining notes are on the crystal's structure and ground state.", "In r²SCAN, a gap as narrow as this crystal's is often half the real one, or less."]}, "run_times": {"this_property": ["Our DFT code, r²SCAN single point (2 atoms, 6×6×6 k-mesh): 4 s on 4 vCPUs (Intel Xeon).", "Our DFT code, HSE06 single point with band energies (2 atoms, 7×7×7 k-mesh, bands at 3 k-points): 10 s on 16 vCPUs (AMD EPYC).", "Our DFT code, r²SCAN single point with band energies (2 atoms, 7×7×7 k-mesh, bands at 4 k-points): 5 s on 4 vCPUs (Intel Xeon).", "Our DFT code, r²SCAN DFPT Γ-point phonons, permittivity and Born charges with their ground state (2 atoms, 9×9×9 k-mesh, further k-points of its own for the field's response): 20 s on 4 vCPUs (Intel Xeon).", "pydefect, finite-size charge corrections, 35 runs: 2 to 4 s each on 4 vCPUs (AMD EPYC), summing to 80 s.", "Our DFT code, HSE06 single point of the perfect supercell for the step to the valence-band top (54 atoms, 1 k-point): 16 s on 16 vCPUs (Intel Xeon).", "Our DFT code, HSE06 single point with band edges for the step to the valence-band top (2 atoms, 576 k-points): 7 s on 16 vCPUs (Intel Xeon).", "Its runs, timed or not, include those on the perfect crystal, and the semilocal search for the defect's structures."]}}